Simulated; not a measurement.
{"formula": "TaRuSi", "space_group": "Pnma", "property": "Bader charges", "method": {"name": "r²SCAN, with Bader's analysis of the density", "program": "our DFT code", "known_error": "In our tests on over 100 crystals, our DFT code's and VASP's mean charges of an element differed by 0.01 e in the median, and by about 0.3 e at most, in perchlorates, where our DFT code's match a calculation with all the electrons."}, "notes": ["A Bader charge is not an oxidation state: in a salt it's usually smaller, and in an alloy it also counts how the atoms share the space.", "Our own script averages the atoms' charges, and gives any maximum of the density on a bond between two like atoms of a non-metal or metalloid to those atoms.", "Electrons between the atoms, as in an electride, count as an atom's unless the density has a maximum there.", "The values leave out spin–orbit coupling."], "caution": "The crystal's structure or ground state is in some doubt; see the notes after the results.", "values": {"mean_charges_e": {"Ta": 1.35, "Ru": -1.15, "Si": -0.2}, "mean_basin_volumes_Å3": {"Ta": 13.8, "Ru": 17.2, "Si": 12.8}}, "structure": {"cell": {"a": 6.296, "b": 3.842, "c": 7.241}, "sites": [["Ta", "4c", 0.0201, 0.25, 0.1825], ["Ru", "4c", 0.1526, 0.25, 0.5629], ["Si", "4c", 0.2743, 0.25, 0.8781]], "relaxed_in": "r²SCAN", "starting_structure": "a calculated one from the Open Quantum Materials Database"}, "ground_state": {"method": "r²SCAN", "program": "our DFT code", "energy_above_hull_meV_per_atom": 0, "magnetic_order": "none"}, "notes_on_the_results": {"notes": ["The remaining notes are on the crystal's structure and ground state.", "Learned potentials relaxed some other structures of this formula and put them higher, and DFT didn't calculate them, so one may still be lower."]}, "run_times": {"this_property": ["Our DFT code, r²SCAN single point with Bader charges (12 atoms, 540 k-points): 25 s on 16 vCPUs (AMD EPYC)."]}}